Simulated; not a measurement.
{"material": "amorphous Ti₀.₇Nd₀.₃O₁.₈₅ on GaN", "family": "amorphous insulators on GaN and silicon carbide", "design": {"channel": "GaN", "host": "Ti", "guest": "Nd", "share": 0.3, "nitrogen": 0}, "what": "one cell of amorphous Ti₀.₇Nd₀.₃O₁.₈₅", "formula": "Nd10Ti24O63", "method": "Quenched from the melt with the learned potential PET-MAD, which also gave the vibrations, and relaxed with its cell in r²SCAN (our DFT code). The gap with vibrations is from one snapshot, so its difference from the gap at rest is noisy. A gap is at Γ. It passes over one filled level for every 20 anions, and up to as many empty ones that are spread over fewer than ten atoms. The number of empty levels that are passed over is 1 in r²SCAN, 1 in HSE06, and in dielectric-dependent PBE0 1 at rest and 2 in the snapshot. So those four gaps may not all end on the same level. With 1 empty level passed over in each, and the same filled ones, the gaps would be 3.32, 4.54, 5.01 and 4.86 eV. Our DFT code is version 0.2.0, and VASP is version 6.6.1, in our patched build r10. PET-MAD gives forces in two ways, as the gradient of its energy and by a quicker direct prediction, which needn't agree with it. This cell was quenched with the gradient, and the glasses in the method's own check against measurements with the direct forces. The optical permittivity is from r²SCAN in VASP.", "check_against_measurements": {"summary": "Barriers for holes were compared with 18 photoemission values from three groups, mostly of simple oxides on GaN. A change of insulator within one group's values was 0.63 eV off, against 1.03 eV for predicting no change, but among the metal oxides alone it was hardly better than predicting no change. Barriers for electrons failed the same check (1.6 eV off, no better than no change), and oxynitrides, the interface's own dipole and the other properties are unchecked.", "properties": {"barrier for holes": {"bar": "missed, with an error in a change of 0.63 eV, where 0.5 was allowed and predicting no change gives 1.03", "least_change_taken_as_resolved": "0.65 eV"}}, "failed": {"barrier for electrons": "an error in a change of 1.63 eV, against a bar of 0.50 and 1.60 for predicting no change"}}, "known_limit": "Against 12 measured cases on GaN and SiC, ten of this method's conduction edges were within about 0.8 eV, as often high as low. MgO's was about 3 eV too low, and that of an oxide of Al and Ti 1.5 eV too high. So a change in the barrier for electrons between insulators was no better than predicting none. Where our DFT code holds a lanthanide's 4f shell in the core, it uses pslibrary's PAW files with an added f projector. That projector was set by agreement with VASP, so a repeat in VASP isn't wholly independent.", "caveats": ["The learned potential treated Nd as La. DFT has Nd with its 4f shell in the core, so the edges leave out any 4f levels.", "By our own rule, a cell is partly crystallised if its cations' strongest Bragg peak is over half a perfect crystal's. Glassy ones have 0.15 to 0.4 of it, and some lie between.", "The hybrid's gaps of these glasses can miss those of real films by about 2 eV either way. Silica's is 9.9 eV against a measured 8.9 (Afanas'ev and Stesmans, 2000), and MgO's barriers on GaN are 2.3 eV for holes and 0.1 for electrons, against a measured 1.2 and 2.8 (Supardan and colleagues, 2019)."], "quench_ps": 14.4, "partly_crystallised": false, "density_g_cm3": 4.663, "optical_permittivity_zz": 4.56, "gap_ev": {"r2scan": 3.32, "hse06": 4.538, "dielectric_dependent_pbe0": 5.006, "dielectric_dependent_pbe0_with_vibrations": 5.061}, "cations": {"Nd": {"anions_around": 7.4, "median_bond_angstrom": 2.473}, "Ti": {"anions_around": 5.333, "median_bond_angstrom": 1.917}}, "largest_force_left_ev_angstrom": 0.014, "structure_from_learned_potential": {"lattice_angstrom": [[10.927, 0.0, 0.0], [0.0, 10.927, 0.0], [0.0, 0.0, 10.927]], "sites_fractional": [["O", 0.9362, 0.0871, 0.1452], ["Nd", 0.2901, 0.6389, 0.8122], ["O", 0.3937, 0.6049, 0.4588], ["O", 0.2494, 0.4231, 0.8498], ["Ti", 0.0143, 0.8076, 0.4218], ["O", 0.5134, 0.9699, 0.3616], ["O", 0.4705, 0.5806, 0.7062], ["Ti", 0.491, 0.6341, 0.0998], ["O", 0.9119, 0.1812, 0.7537], ["O", 0.8601, 0.3635, 0.5409], ["O", 0.34, 0.2472, 0.0045], ["O", 0.8946, 0.6702, 0.3922], ["O", 0.7711, 0.1384, 0.5303], ["O", 0.577, 0.5171, 0.1809], ["Nd", 0.6352, 0.4796, 0.7971], ["Ti", 0.4403, 0.1564, 0.5924], ["O", 0.1878, 0.4158, 0.1451], ["O", 0.0491, 0.1666, 0.3564], ["Ti", 0.7445, 0.7463, 0.3788], ["O", 0.1003, 0.3092, 0.6485], ["O", 0.6935, 0.3577, 0.3468], ["O", 0.3588, 0.3214, 0.5541], ["Ti", 0.8342, 0.9606, 0.1788], ["Ti", 0.5582, 0.9239, 0.9896], ["Ti", 0.2508, 0.3421, 0.695], ["O", 0.7424, 0.0573, 0.2865], ["O", 0.9731, 0.9124, 0.2906], ["O", 0.4348, 0.5763, 0.9622], ["O", 0.1363, 0.761, 0.1433], ["O", 0.5633, 0.0265, 0.6357], ["O", 0.2387, 0.7928, 0.6638], ["O", 0.5596, 0.2033, 0.1566], ["Ti", 0.9465, 0.2771, 0.884], ["Nd", 0.011, 0.5087, 0.5525], ["O", 0.3392, 0.0711, 0.5057], ["O", 0.1051, 0.9308, 0.5033], ["Ti", 0.8494, 0.7576, 0.7256], ["O", 0.4161, 0.9542, 0.0742], ["O", 0.9663, 0.6018, 0.7377], ["Ti", 0.6057, 0.8638, 0.6784], ["Ti", 0.9311, 0.5499, 0.8945], ["O", 0.2459, 0.9515, 0.2689], ["O", 0.5306, 0.0877, 0.9146], ["O", 0.9618, 0.371, 0.2351], ["O", 0.3476, 0.1968, 0.7381], ["Ti", 0.7809, 0.7275, 0.0516], ["Ti", 0.1937, 0.3454, 0.9914], ["O", 0.6191, 0.6426, 0.3871], ["O", 0.6998, 0.6946, 0.6522], ["O", 0.1338, 0.9766, 0.0597], ["Ti", 0.5344, 0.6233, 0.5601], ["Nd", 0.2665, 0.0586, 0.8906], ["Ti", 0.1045, 0.3057, 0.2756], ["O", 0.8283, 0.2151, 0.9724], ["O", 0.8528, 0.5833, 0.0803], ["Ti", 0.5722, 0.4686, 0.3439], ["O", 0.2466, 0.8242, 0.9402], ["Nd", 0.7803, 0.2576, 0.1761], ["Ti", 0.2772, 0.8504, 0.1282], ["O", 0.9117, 0.8347, 0.0528], ["Nd", 0.9936, 0.1418, 0.5624], ["O", 0.6051, 0.3384, 0.941], ["Ti", 0.0722, 0.812, 0.9762], ["Nd", 0.3217, 0.8388, 0.4525], ["O", 0.0248, 0.4198, 0.9678], ["Ti", 0.6496, 0.0323, 0.4307], ["Nd", 0.7152, 0.1228, 0.7896], ["O", 0.7691, 0.9061, 0.7381], ["Nd", 0.0488, 0.5781, 0.1841], ["Ti", 0.7074, 0.3004, 0.5253], ["Ti", 0.0944, 0.0426, 0.2136], ["O", 0.6358, 0.2887, 0.6814], ["O", 0.5995, 0.4661, 0.5289], ["O", 0.6036, 0.7486, 0.0402], ["O", 0.7096, 0.9662, 0.0441], ["Ti", 0.5059, 0.2292, 0.0043], ["O", 0.3777, 0.7271, 0.1864], ["O", 0.9549, 0.7882, 0.5916], ["Ti", 0.0997, 0.8773, 0.6733], ["O", 0.7561, 0.7954, 0.2211], ["O", 0.1298, 0.0282, 0.7249], ["O", 0.7971, 0.6774, 0.8804], ["O", 0.0729, 0.6436, 0.9575], ["Nd", 0.4017, 0.1384, 0.2888], ["O", 0.2319, 0.5029, 0.6173], ["O", 0.1938, 0.1806, 0.1891], ["O", 0.0036, 0.8335, 0.8183], ["O", 0.1593, 0.423, 0.3914], ["O", 0.5528, 0.1888, 0.457], ["O", 0.495, 0.7937, 0.572], ["O", 0.5359, 0.8608, 0.8291], ["Ti", 0.3142, 0.455, 0.4602], ["O", 0.1346, 0.7043, 0.3977], ["O", 0.4205, 0.3906, 0.3378], ["O", 0.8429, 0.4187, 0.8326], ["O", 0.1106, 0.213, 0.9267], ["O", 0.7239, 0.8816, 0.4762]]}, "structure_after_r2scan": {"lattice_angstrom": [[10.688, 0.287, -0.053], [0.287, 10.743, -0.326], [-0.053, -0.326, 11.179]], "sites_fractional": [["O", 0.942, 0.09, 0.152], ["Nd", 0.2929, 0.6389, 0.8077], ["O", 0.3864, 0.611, 0.4623], ["O", 0.2515, 0.4253, 0.851], ["Ti", 0.9953, 0.816, 0.4289], ["O", 0.5403, 0.9495, 0.3598], ["O", 0.4736, 0.5856, 0.6983], ["Ti", 0.4976, 0.6215, 0.096], ["O", 0.909, 0.186, 0.7569], ["O", 0.8601, 0.3608, 0.5371], ["O", 0.3373, 0.241, 0.0025], ["O", 0.8992, 0.6511, 0.379], ["O", 0.774, 0.133, 0.5391], ["O", 0.581, 0.5011, 0.1778], ["Nd", 0.6237, 0.4889, 0.8157], ["Ti", 0.4306, 0.1506, 0.5864], ["O", 0.1862, 0.4185, 0.147], ["O", 0.0487, 0.18, 0.3591], ["Ti", 0.7459, 0.7356, 0.3625], ["O", 0.0936, 0.3208, 0.6474], ["O", 0.6905, 0.3438, 0.3482], ["O", 0.358, 0.3215, 0.558], ["Ti", 0.8506, 0.9586, 0.1825], ["Ti", 0.5544, 0.9177, 0.9916], ["Ti", 0.2478, 0.346, 0.6957], ["O", 0.7462, 0.0671, 0.2837], ["O", 0.9819, 0.9143, 0.2905], ["O", 0.4482, 0.5665, 0.9511], ["O", 0.1451, 0.7471, 0.1221], ["O", 0.5503, 0.0337, 0.6562], ["O", 0.2363, 0.7907, 0.6592], ["O", 0.5639, 0.2065, 0.1551], ["Ti", 0.9398, 0.274, 0.8935], ["Nd", 0.0038, 0.515, 0.5527], ["O", 0.3354, 0.0614, 0.4924], ["O", 0.0797, 0.9398, 0.5148], ["Ti", 0.85, 0.7562, 0.7265], ["O", 0.4175, 0.9583, 0.0855], ["O", 0.9391, 0.5919, 0.7352], ["Ti", 0.5901, 0.868, 0.6954], ["Ti", 0.9283, 0.5531, 0.8983], ["O", 0.2501, 0.9424, 0.2751], ["O", 0.5359, 0.0754, 0.9181], ["O", 0.961, 0.3788, 0.2301], ["O", 0.3359, 0.1915, 0.7314], ["Ti", 0.7802, 0.7469, 0.0425], ["Ti", 0.1924, 0.3531, 0.9902], ["O", 0.6171, 0.639, 0.3864], ["O", 0.6933, 0.6976, 0.6499], ["O", 0.1465, 0.9796, 0.0718], ["Ti", 0.5434, 0.6305, 0.5625], ["Nd", 0.2658, 0.0572, 0.8912], ["Ti", 0.1088, 0.3144, 0.2791], ["O", 0.8214, 0.2117, 0.9758], ["O", 0.8734, 0.6025, 0.0688], ["Ti", 0.5658, 0.4615, 0.341], ["O", 0.2491, 0.8289, 0.9307], ["Nd", 0.7865, 0.2551, 0.1805], ["Ti", 0.2781, 0.8494, 0.1272], ["O", 0.9228, 0.8463, 0.0497], ["Nd", 0.9914, 0.1547, 0.5651], ["O", 0.5937, 0.3207, 0.9198], ["Ti", 0.0775, 0.8072, 0.9675], ["Nd", 0.311, 0.8355, 0.4559], ["O", 0.0262, 0.4242, 0.9651], ["Ti", 0.6711, 0.0267, 0.4235], ["Nd", 0.7049, 0.1407, 0.7849], ["O", 0.7532, 0.9115, 0.7433], ["Nd", 0.0452, 0.5885, 0.2058], ["Ti", 0.704, 0.3036, 0.526], ["Ti", 0.105, 0.0489, 0.2261], ["O", 0.6391, 0.3111, 0.6797], ["O", 0.5915, 0.4635, 0.5163], ["O", 0.6009, 0.7398, 0.0421], ["O", 0.7109, 0.9426, 0.0501], ["Ti", 0.5069, 0.2251, 0.0061], ["O", 0.3835, 0.7197, 0.1815], ["O", 0.9584, 0.7653, 0.5924], ["Ti", 0.093, 0.8798, 0.6774], ["O", 0.7689, 0.7909, 0.2162], ["O", 0.1292, 0.0316, 0.7312], ["O", 0.7884, 0.6911, 0.8792], ["O", 0.0856, 0.6444, 0.918], ["Nd", 0.4211, 0.1199, 0.2854], ["O", 0.225, 0.5128, 0.6234], ["O", 0.2135, 0.1789, 0.21], ["O", 0.9944, 0.8393, 0.8125], ["O", 0.1545, 0.4399, 0.394], ["O", 0.5546, 0.1761, 0.4598], ["O", 0.4934, 0.8049, 0.5688], ["O", 0.514, 0.8456, 0.8361], ["Ti", 0.3141, 0.4619, 0.4697], ["O", 0.1281, 0.7185, 0.3875], ["O", 0.415, 0.3839, 0.3424], ["O", 0.8305, 0.4224, 0.8531], ["O", 0.1092, 0.2108, 0.9377], ["O", 0.7778, 0.877, 0.4538]]}, "run_times": ["r²SCAN and HSE06 on the channel's crystal in our DFT code (4 atoms): 11 s on 16 vCPUs (Intel Xeon).", "melt and quench of the insulator on the channel with PET-MAD, 10 runs (291 atoms): 588 to 1,974 s each on 16 vCPUs (AMD EPYC, Intel Xeon).", "r²SCAN relaxation of the stack in our DFT code, 10 runs (381 atoms): 608 to 1,703 s each on 16 vCPUs (Intel Xeon).", "melt, quench and vibrations of the glass with PET-MAD, on its energy's gradient, 6 runs (97 atoms): 2,768 to 2,967 s each on 4 vCPUs (AMD EPYC).", "r²SCAN relaxation of the glass in our DFT code, 6 runs (97 atoms): 159 to 588 s each on 16 vCPUs (AMD EPYC).", "levels of the glass in our DFT code, once with HSE06 and twice with dielectric-dependent PBE0, 6 runs (97 atoms): 223 to 446 s each on 16 vCPUs (AMD EPYC)."]}